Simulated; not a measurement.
{"kind": "the pinning of a ferroelectric domain wall by a point defect", "material": "HfO₂", "phase": "the polar orthorhombic phase (Pca2₁), with its long axis a, its polar and spacer layers of oxygen stacked along b, and its polar axis c. Its non-polar parent is taken as the cubic fluorite", "condition": "on its own relaxed lattice", "wall": "head-to-tail 90° wall on (011), a twin that exchanges b and c, by the operation (a,c,b)", "domains": "B is A under the operation (a,c,b) about a cation's site of the cubic fluorite. The tetragonal pattern is the oxygen columns' alternating shift along a.", "route": "As the wall moves, each oxygen stays within its own tetrahedron of cations.", "defect": "Al in place of Hf paired with a vacancy of O, with a charge of +1", "site": "at (0.5, 0, 0.5) and (0.25, −0.25, 0.75) of the non-polar parent's cell. The oxygen's site has 3 cation neighbours in A and 3 in B", "method": "Plane-wave PAW DFT at 0 K, with no applied field and no zero-point energy, in our DFT code, whose builds are named with the runs below. The main method is r²SCAN+rVV10, on whose forces the structures were relaxed. The periodic cell has 264 sites and two walls, and is 39 Å long. Its vectors are held at the clean cell's, midway through a step. The defect repeats every 8.8 Å along the wall, one to 74 Å², and every energy is for that area. A uniform background balances its charge, with no correction. Its images make a charged sheet, whose field can attract a wall that is more polarisable than a domain. One wall was put at 4 places, 3.6 Å apart. At each, the defect began on its own site, wherever the switching had carried that, and its diffusion wasn't searched. Deep in a domain the defect lies 11.3 Å or more from either wall. Each time DFT relaxed it, the learned potential PET-MAD then relaxed 11 shaken copies, and DFT tried the lowest other forms that it found, and those from the wall's other places, if any. PET-MAD also relaxed up to 25 starts each time with one nearby oxygen moved by about 1 Å. DFT tried up to three low forms from those, and any like forms from the other places, short of a hop, which lowered none of the structures. Switching carries one part of the defect along, and a wall that leaves it behind wasn't calculated. A wall's stated distance leaves out any slide or lean of under a fifth of a step. At its lowest place, the host's moves and any empty site count from a clean cell whose wall lies only about there, which can shift them by 0.1 Å or more. A climbing elastic band joins each place to the next. It began on the clean wall's path, and on another too where PET-MAD found a lower one from other orders of the moving rows. The values in r²SCAN, PBEsol, LDA and HSE06 are single points on the main method's structures, stretched to each one's own lattice, which tend to agree better than separate relaxations would. VASP 6.6.1 repeated the main method's points, with its own PAW potentials at 600 eV. Our DFT code's energies are on a shifted 2×2×1 k-mesh, at a cutoff of 540 eV (510 in HSE06). Its search for lower electronic states was on for each of those points, which were closed shells, without spin.", "numerical_checks": "For 55 cases in AlN, GaN and ZnO, a cell of 1.5 or 2 times the area, with longer columns, changed 54 bindings by 0.012 eV on average (7% of their mean size, and 0.15 eV at most, though some under 0.04 eV rose by half or more), and one by 0.22 eV, or 46% (GaN's N vacancy with a charge of +3, which took another form in the wider cell). But the barrier through the defect, less the clean wall's, fell in 46 of the 47 that have one, on average by about 100% of its mean size, and in nine enough to change its sign. For three defects in PbTiO₃, at 2.25 times the area, those two changes were 27% and 87%. For six at HfO₂'s Pbca wall, at twice the area, they were 7% and 104%, and for a charged vacancy the second changed sign. At another of HfO₂'s (010) walls three bindings fell by 8 to 38%, most for a charged vacancy that had held the wall partway through a step. So barriers, and such bindings, hold only for the cell that is named. Other walls of fluorites, and the niobates, hadn't been compared so. In 16 cases VASP's bindings on the same structures differed by 4% on average. Three times as many shaken copies changed none of 15 defects in AlN, HfO₂ and PbTiO₃ by over 1 meV, but shakes can miss a lower form altogether. Only fluorites can have had such starts, and the method says if they did. ", "series": ["The head-to-tail 90° wall on (011), a twin that exchanges b and c, by the operation (a,c,b), moving so that each oxygen stays within its own tetrahedron of cations, in HfO₂, on its own relaxed lattice, with a defect at (0.5, 0, 0.5) and (0.25, −0.25, 0.75) of the non-polar parent's cell, in a supercell of 264 sites, changing the defect", "The head-to-tail 90° wall on (011), a twin that exchanges b and c, by the operation (a,c,b), moving so that each oxygen stays within its own tetrahedron of cations, with Al in place of a cation paired with a vacancy of O, with a charge of +1, at (0.5, 0, 0.5) and (0.25, −0.25, 0.75) of the non-polar parent's cell, in a supercell of 264 sites, changing the crystal"], "lab_check": "No measured wall energy, barrier or binding energy was found for HfO₂ or ZrO₂, so these values are unchecked. Of the first twelve 180° walls calculated in Hf₀.₅Zr₀.₅O₂, the main method's lowest is the one that is locally Pbca, which is the one that has been imaged (PMC8814215). That is a weak test, since earlier calculations agree. A preprint's line scans find more La at two of HfO₂'s walls than in the domains (arXiv:2603.15041), and our mark, set beforehand, was that La paired with a vacancy binds by over 0.05 eV at more than half of the walls. It does so at four of the six that were calculated, one of them by only 0.07 eV, and the other two give no binding, since the vacancy hops. That too is weak, as it tests only a sign, and our rule for telling a hop was settled after those runs.", "doubts": ["Some of these results are doubtful; see the notes after them."], "frame": "The wall lies in the xy plane, with the domain A above it and B below, and a step moves it upwards, so that B grows. From the non-polar parent, A's cations are shifted against its anions towards +x, and B's towards −x, and at a 90° wall both towards +z as well. A row is a line of atoms along x.", "meanings": "The binding energy is how far the lowest of the wall's places lies below the defect deep in the domain that it prefers. It's about zero or negative for a defect that repels the wall. It's counted from the named site, and another may be far lower even in a domain. The highest climb is the largest rise from any place to a later one as the wall passes, where steps beyond those calculated are taken to have the clean barrier.", "binding_energy_eV": {"r²SCAN+rVV10": 0.487, "r²SCAN": 0.436, "PBEsol": 0.436, "LDA": 0.481, "HSE06": 0.419, "r²SCAN+rVV10 in VASP": 0.497}, "energy_deep_in_B_less_that_deep_in_A_eV": {"r²SCAN+rVV10": 0.958, "r²SCAN": 0.93, "PBEsol": 0.894, "LDA": 0.957, "HSE06": 0.926, "r²SCAN+rVV10 in VASP": 0.966}, "clean_wall's_barrier_eV": {"r²SCAN+rVV10": 0.069, "r²SCAN": 0.064, "PBEsol": 0.079, "LDA": 0.088, "HSE06": 0.06, "r²SCAN+rVV10 in VASP": 0.077}, "highest_climb_to_pass_the_defect_upwards_and_downwards_eV": {"r²SCAN+rVV10": [1.514, 0.556], "r²SCAN": [1.43, 0.5], "PBEsol": [1.408, 0.514], "LDA": [1.525, 0.569], "HSE06": [1.406, 0.479], "r²SCAN+rVV10 in VASP": [1.54, 0.574]}, "agreement": "The methods agree on the sign of the defect's binding energy to the wall, and span 14% of the largest value. The methods agree on the sign of the highest climb to pass the defect, in the harder direction, less the clean wall's barrier, and span 8% of the largest value.", "as_the_wall_passes": {"states": ["defect deep in A", "wall 1.2 Å below the pair's middle", "defect deep in B"], "energies_eV": {"r²SCAN+rVV10": [0.0, -0.487, 0.958], "r²SCAN": [0.0, -0.436, 0.93], "PBEsol": [0.0, -0.436, 0.894], "LDA": [0.0, -0.481, 0.957], "HSE06": [0.0, -0.419, 0.926], "r²SCAN+rVV10 in VASP": [0.0, -0.497, 0.966]}}, "in_r²SCAN+rVV10": {"clean_wall_energy_mJ_per_m2": 348, "single_domain": {"lattice_Å": {"a": 5.231, "b": 5.018, "c": 5.043}, "change_of_polarisation_as_the_wall_passes_by_Berry_phases_µC_per_cm2": 76.6}, "deep_in_A": {"Al in place of Hf": {"distances_to_the_nearest_counter_ions_Å": [1.83, 1.85, 1.9, 1.92, 2.16, 2.46, 2.99, 3.41], "Bader_charge": 2.59}, "a vacancy of O": {"distances_of_the_nearest_counter_ions_from_the_empty_site_Å": [2.22, 2.26, 2.36, 3.23]}, "from_the_first_part_to_the_second_Å": [1.23, -2.02, -0.16], "furthest_move_of_a_host_atom": "O, by 0.55 Å"}, "deep_in_B": {"Al in place of Hf": {"distances_to_the_nearest_counter_ions_Å": [1.82, 1.85, 1.95, 1.99, 2.08, 2.62, 2.75, 3.61], "Bader_charge": 2.59}, "a vacancy of O": {"distances_of_the_nearest_counter_ions_from_the_empty_site_Å": [2.23, 2.31, 2.38, 2.97]}, "from_the_first_part_to_the_second_Å": [2.08, -2.12, -0.08], "furthest_move_of_a_host_atom": "O, by 0.34 Å"}, "at_the_lowest_of_the_wall's_places": {"Al in place of Hf": {"distances_to_the_nearest_counter_ions_Å": [1.84, 1.88, 1.89, 1.97, 2.08, 2.64, 2.7, 3.41], "Bader_charge": 2.59}, "a vacancy of O": {"distances_of_the_nearest_counter_ions_from_the_empty_site_Å": [2.17, 2.19, 2.42, 2.89]}, "from_the_first_part_to_the_second_Å": [1.52, -1.87, -0.16], "furthest_move_of_a_host_atom": "O, by 0.42 Å"}}, "from_the_last_filled_level_to_the_first_empty_one_on_the_k-mesh_deep_in_A_deep_in_B_and_at_the_lowest_place_eV": {"about": "The charged sheet bends the bands across this cell, which can narrow these by 1 eV or more, and in a squat cell its images can widen them. So they're neither the crystal's gap nor a lone defect's level.", "r²SCAN+rVV10": [4.0, 3.64, 3.93], "HSE06": [5.07, 4.71, 5.0], "with_the_walls_and_no_defect": {"r²SCAN+rVV10": 4.98, "HSE06": 6.11}}, "structure_in_r²SCAN+rVV10": {"about": "The atoms within 3.9 Å of the first-named part of the defect at the lowest of the wall's places, in Å from it.", "atoms": ["Al 0.000 0.000 0.000", "O 1.624 0.630 -0.581", "O 0.151 -1.211 1.431", "O -1.611 0.977 -0.197", "O 0.024 -1.253 -1.521", "O 0.201 1.421 1.504", "O -2.110 -1.578 0.072", "O -0.274 1.464 -2.247", "Hf -1.662 2.372 1.617", "Hf 0.134 0.092 3.345", "Hf 1.521 2.365 -1.913", "O -1.811 0.620 2.817", "O 3.010 -0.852 1.498", "Hf -3.498 0.041 -0.114", "Hf -1.850 -2.487 -1.740", "Hf -0.103 -0.194 -3.563", "Hf 3.595 0.148 -0.143", "Hf -1.656 -2.835 1.617", "Hf 1.835 -2.569 1.876", "Hf 1.822 2.732 1.790", "Hf -1.878 2.700 -1.808", "O 1.632 3.456 -0.190", "Hf 1.497 -2.914 -2.089"]}, "notes_on_the_results": {"doubts": ["The potential steps by 0.10 V at the wall, and the periodic cell distorts that, which can move this charged defect's energies by about 0.05 eV.", "At 3 of its places the flat wall was no minimum, and all or part of it moved with no barrier.", "The wall rested on only one side of the defect, so no band passes it, and the highest climb is only an estimate from the clean barrier."]}, "run_times": ["r²SCAN+rVV10 relaxation of the unit cell in our DFT code, with starts or steps proposed by the learned potential PET-MAD, and its Berry phases (12 atoms): 73 s on 8 vCPUs (AMD EPYC).", "r²SCAN+rVV10 relaxations and elastic bands of a clean wall in our DFT code, with starts or steps proposed by the learned potential PET-MAD (132 atoms): 3,622 s on 8 vCPUs (AMD EPYC).", "r²SCAN+rVV10 single points in our DFT code, with a search for lower electronic states (132 atoms): 1,053 s on 8 vCPUs (AMD EPYC).", "r²SCAN+rVV10 relaxations and elastic bands of the clean wall in the defect's cell, in our DFT code, with starts or steps proposed by the learned potential PET-MAD (264 atoms): 4,125 s on 32 vCPUs (AMD EPYC).", "r²SCAN+rVV10 relaxations of the defect with the wall at one place, in our DFT code, with starts or steps proposed by the learned potential PET-MAD, 6 runs (263 atoms): 744 to 1,880 s each on 16 vCPUs (AMD EPYC, AMD EPYC 9755, Intel Xeon).", "r²SCAN+rVV10 relaxations in our DFT code, where the defect's forms at the wall's places differed, from each other's (263 atoms): 14,219 s on 16 vCPUs (Intel Xeon).", "a search by the learned potential PET-MAD for forms of the defect with one anion moved far, and r²SCAN+rVV10 relaxations in our DFT code of any low ones, 6 runs: 281 to 643 s each on 16 vCPUs (AMD EPYC, Intel Xeon).", "r²SCAN+rVV10 single points in our DFT code, with a search for lower electronic states, 2 runs (263 to 264 atoms): 1,342 to 2,126 s each on 16 vCPUs (AMD EPYC).", "r²SCAN relaxation of the unit cell in our DFT code, with starts or steps proposed by the learned potential PET-MAD, and its Berry phases (12 atoms): 61 s on 8 vCPUs (AMD EPYC).", "r²SCAN single points in our DFT code, with a search for lower electronic states, 2 runs (263 to 264 atoms): 1,973 to 3,352 s each on 16 vCPUs (AMD EPYC, Intel Xeon).", "PBEsol relaxation of the unit cell in our DFT code, with starts or steps proposed by the learned potential PET-MAD, and its Berry phases (12 atoms): 63 s on 8 vCPUs (AMD EPYC).", "PBEsol single points in our DFT code, with a search for lower electronic states, 2 runs (263 to 264 atoms): 374 to 509 s each on 16 vCPUs (AMD EPYC).", "LDA relaxation of the unit cell in our DFT code, with starts or steps proposed by the learned potential PET-MAD, and its Berry phases (12 atoms): 55 s on 8 vCPUs (AMD EPYC).", "LDA single points in our DFT code, with a search for lower electronic states, 2 runs (263 to 264 atoms): 508 to 628 s each on 16 vCPUs (AMD EPYC, Intel Xeon).", "HSE06 relaxation of the unit cell in our DFT code, with starts or steps proposed by the learned potential PET-MAD (12 atoms): 63 s on 8 vCPUs (AMD EPYC).", "HSE06 single points in our DFT code, with a search for lower electronic states (264 atoms): 263 s on one H100.", "HSE06 single points in our DFT code, with a search for lower electronic states (263 atoms): 5,178 s on 32 vCPUs (AMD EPYC)."]}